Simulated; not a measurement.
{"formula": "HgFeO3", "space_group": "P2_1/m", "property": "refractive index and optical absorption", "method": {"name": "r²SCAN+U+rVV10 by independent particles, moved to HSE06's gap, without excitons, local fields, phonons or spin–orbit coupling", "program": "dft", "known_error": "Our tests don't cover a spectrum that fails its checks."}, "notes": ["In a magnet one shift for all transitions is crude, and those within an ion's own shell, which colour many such crystals, are missing. If p, d or f levels of Hg form a band edge, spin–orbit coupling mixes them, which can brighten a weak or forbidden transition, though not one that parity forbids, and can shrink the spread between polarisations.", "HSE06 can hold up moments and open a false gap in a compound that is really a metal, as many with one d electron or a mixed valence are.", "Coordinates of k are in the reciprocal axes of the conventional cell.", "The remaining notes are on the crystal's structure and ground state.", "In our tests on oxides, the gap in r²SCAN with a U missed measured ones by 0.5 eV on average, and was about as often too wide as too narrow.", "With spin–orbit coupling a gap in r²SCAN+U+rVV10 is usually too narrow, so it needn't be nearer the real one than the gap without.", "r²SCAN+U+rVV10 can choose the wrong magnetic order, or give one to a crystal that really has none."], "caution": "Some of these results are doubtful; see the notes after them.", "values": {"refractive_index_at_589_nm": null, "onset_of_direct_absorption_at_1_per_μm_eV": null}, "structure": {"cell": {"a": 5.465, "b": 3.455, "c": 7.552, "beta": 106.28}, "sites": [["Hg", "2e", 0.2004, 0.25, 0.3534], ["Fe", "2e", 0.373, 0.25, 0.8405], ["O", "2e", 0.0579, 0.25, 0.6724], ["O", "2e", 0.5544, 0.25, 0.6672], ["O", "2e", 0.6682, 0.25, 0.0595]], "relaxed_in": "r²SCAN+U+rVV10 (U = 2.5 eV on Fe)", "starting_structure": "a calculated one from the Alexandria database"}, "ground_state": {"method": "r²SCAN+U+rVV10", "program": "dft", "energy_above_hull_meV_per_atom": 186, "magnetic_order": "antiferromagnetic"}, "notes_on_the_results": {"notes": ["The unshifted direct gap is under 0.15 eV. The dipoles grow as one over that gap, and a shift doesn't shrink them, so the absorption near the edge can be far too high. So none of the figures in these notes is given as a value.", "Optical spectrum by independent particles, in the DFT code with r²SCAN+U+rVV10, without excitons, local fields, phonons or spin–orbit coupling. Every transition is moved up by 0.05 eV, which makes the least direct gap 0.17 eV, as in HSE06. The band gap in HSE06 is 0.10 eV, and without phonons nothing is absorbed between the two.", "The transition across r²SCAN+U+rVV10's least direct gap, at a point near k = (0.49, 0.18, −0.52), is weak: its Kane energy 2|p|²/m is 0.52 eV, as a mean over polarisations. No transition at that point up to 3.0 eV higher has a mean Kane energy of 1 eV.", "Averaged over polarisations, absorption reaches 1 per μm (10⁴ cm⁻¹) at 0.17 eV, which is 0.07 eV above the band gap of 0.10 eV, and 10 per μm at 0.33 eV. At 589 nm (2.10 eV) it is 27 per μm.", "Some polarisation reaches 1 per μm at 0.17 eV, and at 0.53 eV all of them do, a spread of 0.36 eV. The first polarisation lies along b and the last at 27° from c, 90° apart.", "Up to 7 eV, the mean ε₂, smoothed by 0.1 eV, has peaks of 27 at 0.3 eV, 8.5 at 1.4 eV, 5.6 at 2.0 eV and 5.3 at 3.5 eV.", "With the ions held, the mean permittivity is 35.17 in the static limit, for a long-wave index of 5.93 and a birefringence of 5.605. At 589 nm the mean refractive index is 2.24 (1.77 along b, 2.57 at 9° from a and 2.45 nearly perpendicular to the ab plane), with a birefringence of 0.794. That photon's energy lies above the direct gap, so the index there is the real part of a complex one, and can change fast with the wavelength. The mean index doesn't rise from 656 nm to 486, where it is 2.50 and 2.20, so it has no Abbe number.", "Sunlight (AM1.5G) offers 69.0 mA/cm² above the band gap of 0.10 eV, of which a film 500 nm thick on a mirror, with no reflection at its front, absorbs 69.0 by direct transitions. With only the radiative loss of a perfect absorber with that gap, the film's efficiency would be 0.2%."]}, "run_times": {"this_property": ["HSE06 single point with band energies, 4 runs (10 atoms, 50 k-points, spin-polarised): from 25 s (bands at 9 k-points) to 46 s (bands at 17 k-points) on 16 vCPUs, summing to 2.5 min.", "PBEsol+U single point, 2 runs (10 atoms, 18 k-points, spin-polarised): 8 to 9 s each on 4 vCPUs (Intel Xeon).", "PBEsol+U search for the lowest filling of the orbitals (10 atoms, 18 k-points, spin-polarised, light settings): 10 s on 4 vCPUs (Intel Xeon).", "r²SCAN+U+rVV10 single point with independent-particle optics (10 atoms, 280 k-points, 140-point k-mesh for the optics, 95 bands, k·p interpolation between the k-points, spin-polarised): 41 s on 16 vCPUs (Intel Xeon).", "r²SCAN+U+rVV10 single point with independent-particle optics (10 atoms, 280 k-points, 1 k-point for the optics, 23 empty bands, spin-polarised): 29 s on 16 vCPUs (AMD EPYC).", "Together these used 60 vCPU-minutes."]}}